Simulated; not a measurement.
{"formula": "BaCa2Y6O12", "space_group": "P-6", "property": "Seebeck coefficient against doping and temperature", "of": {"carriers": "holes"}, "method": {"name": "Boltzmann equation at a constant relaxation time, on HSE06's bands with spin–orbit coupling, as our own script fitted them to its levels and r²SCAN's", "program": "The DFT code and BoltzTraP2 26.3.1", "known_error": "In our only tests with gaps over 1 eV in r²SCAN, on three oxides and TiCoSb, whose gaps reach 2.2 eV, it fell short of all 14 measured coefficients, typically by a third. Our checks add no k-points between the lines that a note describes, so a value can occasionally be off by several times what they show, above all where many bands cross near an edge, as in a supercell."}, "notes": ["Each mass is that of one parabolic band with as many holes and the same conductivity or Seebeck coefficient.", "The values without an axis are for grains of all orientations side by side.", "While one sign of carrier conducts, the coefficient depends on how the relaxation time changes with energy, and not on its length. The second set of values has scattering in proportion to the density of states, which in doped crystals missed measurements by more, nearly always falling short, and sometimes had the wrong sign.", "Doping only moves the Fermi level in the static crystal's bands, which is crude at 10²¹ per cm³. Phonon drag and polarons are left out, and whether the crystal can be so doped or so heated isn't calculated.", "The remaining notes are on the crystal's structure and ground state.", "The gap in r²SCAN is typically 20 to 30% too narrow, by our tests."], "caution": "Some of these results are doubtful; see the notes after them.", "values": {"net_doping_per_cm3": [1e+18, 1e+19, 1e+20, 1e+21], "seebeck_coefficient_microvolt_per_K": {"300 K": [746, 548, 351, 166], "600 K": [815, 616, 418, 221], "900 K": [847, 649, 451, 252]}, "seebeck_coefficient_with_scattering_by_density_of_states_microvolt_per_K": {"300 K": [656, 459, 268, 116], "600 K": [766, 568, 371, 182], "900 K": [814, 616, 418, 223]}, "seebeck_coefficient_by_axis_microvolt_per_K": {"a": {"300 K": [740, 541, 346, 165], "600 K": [809, 610, 412, 215], "900 K": [837, 639, 440, 241]}, "c": {"300 K": [759, 561, 363, 168], "600 K": [826, 628, 430, 233], "900 K": [865, 666, 468, 271]}}, "conductivity_over_relaxation_time_1e18_per_ohm_m_s": {"300 K": [0.0046, 0.046, 0.46, 4.2], "600 K": [0.0036, 0.036, 0.36, 3.4], "900 K": [0.0029, 0.029, 0.28, 2.7]}, "conductivity_over_relaxation_time_by_axis_1e18_per_ohm_m_s": {"a": {"300 K": [0.0048, 0.048, 0.47, 4.2], "600 K": [0.0036, 0.036, 0.35, 3.3], "900 K": [0.0027, 0.027, 0.27, 2.6]}, "c": {"300 K": [0.0044, 0.044, 0.44, 4.3], "600 K": [0.0037, 0.037, 0.37, 3.5], "900 K": [0.0031, 0.031, 0.31, 3.0]}}, "fermi_level_below_the_valence_band_top_eV": {"300 K": [-0.16, -0.1, -0.04, 0.04], "600 K": [-0.38, -0.26, -0.14, -0.01], "900 K": [-0.61, -0.44, -0.26, -0.07]}, "conductivity_mass_in_electron_masses": {"300 K": [6.1, 6.1, 6.2, 6.7], "600 K": [7.8, 7.8, 7.9, 8.3], "900 K": [9.8, 9.8, 9.9, 10]}, "seebeck_mass_in_electron_masses": {"300 K": [7.1, 7.1, 7.1, 7.1], "600 K": [6.0, 6.0, 6.0, 5.8], "900 K": [5.2, 5.2, 5.1, 5.0]}, "highest_power_factor_over_relaxation_time_1e10_W_per_m_K2_s": {"300 K": 12, "600 K": 17, "900 K": 17}, "doping_at_that_power_factor_per_cm3": {"300 K": 1e+21, "600 K": 1e+21, "900 K": 1e+21}, "seebeck_coefficient_at_that_power_factor_microvolt_per_K": {"300 K": 166, "600 K": 221, "900 K": 252}, "gap_of_these_bands_eV": 4.57}, "structure": {"cell": {"a": 10.207, "c": 3.379}, "sites": [["Ba", "1a", 0, 0, 0], ["Ca", "1c", "1/3", "2/3", 0], ["Ca", "1f", "2/3", "1/3", 0.5], ["Y", "3j", 0.0008, 0.3481, 0], ["Y", "3k", 0.3471, 0.3467, 0.5], ["O", "3j", 0.1125, 0.8051, 0], ["O", "3j", 0.5288, 0.3922, 0], ["O", "3k", 0.1315, 0.5261, 0.5], ["O", "3k", 0.2777, 0.0985, 0.5]], "relaxed_in": "r²SCAN", "starting_structure": "a calculated one from the Materials Project"}, "ground_state": {"method": "r²SCAN", "program": "dft", "energy_above_hull_meV_per_atom": 39, "magnetic_order": "none"}, "notes_on_the_results": {"notes": ["The holes are so heavy that they may hop rather than move in bands, which the calculation assumes.", "The bands are r²SCAN's, corrected by a fit to HSE06's own levels at 36 k-points. Near the edges the fit misses a point that is left out of it by about 2 meV, on average.", "The bands have a gap of 4.57 eV, against a gap of 3.60 eV in r²SCAN with spin–orbit coupling.", "Within 0.3 eV of their top, the valence bands have maxima at Γ (one valley), at Γ (one valley, 0.03 eV lower), at K (2 valleys, 0.20 eV lower), at Γ (one valley, 0.22 eV lower) and further off at other points. Valleys with a barrier of under 15 meV between them count as one. Where two bands cross, the interpolation can make the crossing look like a valley.", "The sums count the calculated bands' states within 1.2 eV of the band edges, with BoltzTraP2's limit on the Fermi function's argument (fd._FD_XMAX) set to 60. For the second set, our script finds the mean squared velocity at each energy in bins of 0.005 meV, on up to eight randomly shifted k-meshes.", "BoltzTraP2 interpolated the bands from 322 k-points that symmetry leaves distinct, and misses further points near the edges by about 1 meV. The crystal's lattice planes lie up to 8.8 Å apart, so each k-point near a band edge was put on a line of 16 across the zone, at right angles to those planes. As a check, the sums were repeated with lines of half as many, with other random shifts. That changes the given tables of Seebeck coefficients and conductivities by 3% or less, with a coefficient's size taken as at least 86 μV/K and at most 500.", "The highest power factor is sought among the dopings of 10¹⁷ to 10²¹ per cm³ that give the coefficient the carriers' own sign, and leave the Fermi level within 0.5 eV of the gap. At 300, 600 and 900 K it is still rising at one of those limits."]}, "run_times": {"this_property": ["r²SCAN+SOC single point with band energies, 6 runs (21 atoms, 63 k-points): from 35 s (bands at 6 k-points) to 2.0 min (bands at 64 k-points) on 16 vCPUs (Intel Xeon), summing to 7.4 min.", "Gaussian-process model of a hybrid's correction to the bands, 3 runs: 1 to 2 s each on 4 vCPUs (AMD EPYC), summing to 5 s.", "HSE06+SOC single point with band energies, 4 runs (21 atoms, 20 k-points, light settings): from 3.0 min to 4.7 min (both of those: bands at 9 k-points) on 32 vCPUs (Intel Xeon), summing to 15 min.", "r²SCAN+SOC single point with band energies, 2 runs (21 atoms, 63 k-points, bands at 72 k-points): 2.3 to 4.3 min each on 16 vCPUs (Intel Xeon).", "BoltzTraP2, band interpolation and Boltzmann transport, 2 runs (21 atoms, 38 bands): 44 s (322 irreducible k-points) and 46 s (232 irreducible k-points) on 4 vCPUs (Intel Xeon).", "BoltzTraP2, band interpolation and search for valleys (21 atoms, 38 bands, 184 irreducible k-points): 4 s on 4 vCPUs (Intel Xeon).", "Together these used 12 vCPU-hours."]}}